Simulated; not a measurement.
{"material": "amorphous SiO₂/largely crystalline HfO₂ with an oxide layer of 75% Ag and 25% Ti", "family": "dipole layers between amorphous silica and largely crystalline hafnia", "design": {"dopant": "Ag", "codopant": "Ti", "share": 25}, "added_cations_1e14_per_cm2": {"Ag": 5.44, "Ti": 1.81}, "method": "Learned potentials made this structure. NEP89 quenched the two films, and PET-MAD relaxed them, and then, with every mass set to 25 u, melted the middle of the stack at 5000 K, held it at 3200 K for 4.5 ps, cooled it to 1400 K in 9 ps and then to 100 K, and relaxed it. r²SCAN at 500 eV (PAW, Γ point, dipole correction) then relaxed it for up to 12 steps, towards 0.12 eV/Å. Atoms tagged 0 stayed where the potentials put them, and those tagged 2 moved as one body. The undoped stacks' and crystalline oxides' values were calculated beforehand in the DFT code, with the same PAW files. A threshold shift is the vacuum step of a blank, which is the same stack with a layer of HfO₂, less this stack's.", "check_against_measurements": "This method missed its check: for six elements, differences between mean shifts were 0.32 V off, where 0.25 was allowed and predicting no change gives 0.44. That supports a large change's direction, and not its size. The other quantities are unchecked. No measured shift was compared for Ag. Measured with Ti alone, in other stacks: about +0.25 V for 1 nm of its oxide (Maeng et al., Applied Physics Letters 96, 082905, 2010).", "limits": "There is no silicon channel, gate metal or fixed charge, and the layer was put at the interface by hand. The potentials have no explicit long-range electrostatics. PET-MAD's energies favour large dipoles more than r²SCAN's do, so it probably exaggerates differences between layers. The slab's free faces can set its gap. The melt's height is fixed by an assumed volume for each oxide, which the added thickness mostly repeats.", "note": "This is one small glass. Its step scatters from glass to glass by 0.6 to 1.2 V, depending on the layer, so only the mean of many is a prediction. A state's shares are as the DFT code divides it among the atoms, and another division would give other shares.", "zero_of_the_shifts": "The blank only adds HfO₂ to HfO₂, which should shift nothing, yet its vacuum step lies 0.26 ± 0.05 V from that of the stack with no layer, for an unknown cause. So the zero of these shifts is unsure by about that much, and those from the blank were mostly more negative than the measured ones.", "threshold_shift_of_all_cells_V": {"mean": -0.882, "standard_error": 0.079, "cells": 122, "mean_from_the_stack_with_no_layer": -0.603}, "r2SCAN": {"vacuum_step_hafnia_less_silica_eV": -0.578, "slab_gap_eV": 2.678, "highest_filled_state_shares": {"O": 0.4, "Si": 0.0, "Hf": 0.04, "Ag": 0.56, "Ti": 0.0}, "lowest_empty_state_shares": {"O": 0.39, "Si": 0.03, "Hf": 0.04, "Ag": 0.44, "Ti": 0.1}, "threshold_shift_V": -1.117, "largest_force_left_eV_per_angstrom": 0.111, "dopants": {"Ag": {"effective_coordination_number": 3.14, "oxygen_bond_angstrom": 2.307, "share_of_its_oxygens_on_Si": 0.45, "share_of_its_oxygens_on_Hf": 0.5}, "Ti": {"effective_coordination_number": 4.34, "oxygen_bond_angstrom": 1.874, "share_of_its_oxygens_on_Si": 0.25, "share_of_its_oxygens_on_Hf": 0.75}}, "Si_O_Si_bridges": 45, "oxygens_on_one_Si": 6, "O_O_bonds": 0}, "structure_from_the_learned_potentials": {"cell_angstrom": [10.5, 10.5, 28.0], "elements": "O O O O O Si Si O O O O O O O Si O O Si O O O Si Si Si Si O O Si O O O Si O Si O O O O O O O Si O O O Si O Si O O Si Si O O Si O Si O O Si Si O O O Si O Si O O Si O Si O O O O Hf Hf O Hf Hf O O O O O O O O Hf O O Hf Hf O Hf O Hf Hf O O O Hf O Hf Hf O Hf O Hf O O O O Hf O Hf Hf O Hf O Hf O Hf O O O O O O O O O O O O O O O Hf Hf Hf O O O Ag O Ag Ag O Ag O Ag O Ag O O Ti Ti", "tags": "000100001100000111100001011101001111100100100110101111101101001110011110211212212211111222212122211111211222112122121222111211122212112221212112111111111111111", "positions_angstrom": [[8.595, 2.858, 5.009], [7.49, 2.323, 7.319], [4.572, 2.184, 7.603], [4.677, 6.628, 11.873], [8.938, 7.068, 8.26], [7.246, 3.088, 5.91], [4.482, 1.883, 6.014], [7.182, 4.684, 6.192], [7.668, 3.013, 11.533], [4.836, 0.131, 9.227], [0.291, 10.341, 7.673], [3.583, 8.041, 5.557], [9.866, 8.601, 5.967], [5.073, 6.066, 6.121], [10.054, 2.414, 5.611], [9.832, 4.412, 11.354], [1.502, 5.228, 12.258], [4.472, 1.754, 9.172], [3.073, 2.164, 9.778], [5.875, 2.416, 5.33], [7.478, 7.368, 6.159], [3.532, 6.531, 6.161], [8.811, 2.454, 8.241], [4.764, 7.898, 12.948], [6.568, 6.095, 6.696], [8.652, 3.746, 9.144], [2.612, 9.814, 10.315], [4.753, 1.554, 14.148], [2.935, 6.519, 7.682], [2.344, 7.337, 10.892], [10.207, 0.818, 5.273], [3.209, 9.513, 6.145], [3.586, 5.345, 9.734], [10.032, 8.546, 11.367], [8.682, 8.906, 12.242], [4.827, 10.443, 14.408], [9.019, 1.149, 9.181], [2.65, 5.409, 5.347], [6.499, 6.269, 8.317], [5.738, 2.314, 10.08], [4.184, 0.282, 5.769], [2.167, 3.931, 5.888], [1.017, 5.422, 9.527], [8.343, 9.506, 7.786], [10.048, 2.59, 7.221], [7.662, 6.796, 9.332], [5.657, 1.877, 12.757], [9.527, 10.202, 8.683], [7.724, 5.656, 10.5], [0.786, 3.398, 5.185], [3.826, 6.764, 10.473], [2.308, 8.827, 11.544], [9.947, 9.344, 9.982], [4.461, 8.027, 9.658], [0.473, 5.534, 11.068], [2.064, 4.099, 7.523], [3.771, 9.448, 9.204], [3.457, 8.851, 12.667], [1.741, 9.798, 5.549], [8.407, 4.174, 10.667], [8.673, 8.107, 6.991], [3.147, 9.31, 7.747], [0.84, 9.092, 12.188], [6.141, 8.645, 12.524], [7.219, 9.175, 11.449], [3.262, 2.797, 5.484], [2.335, 5.307, 8.593], [7.311, 8.197, 10.143], [7.094, 0.272, 11.222], [6.534, 1.825, 11.402], [0.256, 6.238, 14.656], [0.245, 10.005, 6.083], [4.177, 2.741, 22.924], [5.438, 2.344, 15.382], [2.149, 9.839, 15.74], [1.736, 2.74, 22.985], [9.098, 1.15, 18.815], [2.885, 4.49, 22.559], [9.385, 7.989, 20.97], [6.648, 9.678, 17.887], [0.297, 6.239, 21.46], [9.426, 9.745, 22.921], [4.71, 7.598, 14.535], [5.514, 6.498, 19.2], [7.913, 8.156, 17.414], [5.317, 9.69, 19.397], [7.472, 0.857, 17.231], [9.425, 2.744, 22.923], [6.984, 2.742, 22.978], [2.884, 0.99, 22.558], [6.665, 0.992, 21.16], [0.118, 9.764, 19.327], [8.131, 4.491, 22.552], [9.302, 4.359, 18.918], [1.736, 9.738, 22.984], [0.298, 2.741, 21.455], [9.388, 0.998, 20.967], [6.471, 2.544, 17.054], [4.053, 9.285, 15.811], [0.294, 3.664, 14.511], [0.324, 8.122, 17.354], [4.874, 0.18, 17.084], [2.884, 7.988, 22.561], [2.251, 5.025, 16.174], [1.22, 10.17, 17.539], [5.547, 6.242, 21.45], [6.661, 4.492, 21.161], [8.132, 7.991, 22.553], [5.353, 8.148, 17.154], [3.939, 0.8, 18.803], [4.137, 0.992, 20.973], [7.886, 6.197, 15.552], [6.985, 6.242, 22.976], [4.178, 9.744, 22.93], [9.379, 8.142, 18.863], [4.136, 7.996, 20.974], [3.98, 7.73, 18.85], [8.134, 0.992, 22.55], [1.413, 0.991, 21.169], [0.3, 9.739, 21.454], [10.481, 6.308, 19.284], [6.696, 6.454, 17.297], [10.466, 2.705, 19.366], [5.547, 2.741, 21.452], [7.948, 2.87, 18.732], [10.296, 4.859, 17.168], [10.168, 0.824, 17.202], [1.411, 4.492, 21.173], [1.738, 6.239, 22.991], [4.18, 6.242, 22.927], [8.108, 9.834, 19.261], [6.986, 9.742, 22.978], [7.961, 5.785, 18.586], [3.398, 5.318, 14.022], [9.382, 4.498, 20.968], [4.134, 4.496, 20.971], [9.426, 6.241, 22.932], [5.24, 5.196, 16.541], [1.413, 7.986, 21.172], [9.286, 4.73, 15.478], [5.546, 9.743, 21.455], [1.291, 6.331, 17.52], [2.64, 6.256, 18.944], [6.663, 7.993, 21.162], [2.324, 1.383, 17.871], [0.876, 8.336, 14.73], [3.02, 7.401, 16.639], [3.694, 4.22, 18.672], [2.814, 1.935, 11.812], [7.933, 3.548, 16.154], [4.266, 4.129, 12.315], [10.159, 6.965, 11.194], [8.337, 7.65, 14.098], [2.862, 9.453, 18.626], [1.683, 2.408, 15.946], [5.154, 2.462, 18.723], [3.236, 2.062, 13.875], [1.471, 4.99, 14.123], [3.832, 5.924, 15.659]]}, "structure_after_r2SCAN": {"cell_angstrom": [10.5, 10.5, 28.0], "elements": "O O O O O Si Si O O O O O O O Si O O Si O O O Si Si Si Si O O Si O O O Si O Si O O O O O O O Si O O O Si O Si O O Si Si O O Si O Si O O Si Si O O O Si O Si O O Si O Si O O O O Hf Hf O Hf Hf O O O O O O O O Hf O O Hf Hf O Hf O Hf Hf O O O Hf O Hf Hf O Hf O Hf O O O O Hf O Hf Hf O Hf O Hf O Hf O O O O O O O O O O O O O O O Hf Hf Hf O O O Ag O Ag Ag O Ag O Ag O Ag O O Ti Ti", "tags": "000100001100000111100001011101001111100100100110101111101101001110011110211212212211111222212122211111211222112122121222111211122212112221212112111111111111111", "positions_angstrom": [[8.595, 2.858, 5.009], [7.49, 2.323, 7.319], [4.572, 2.184, 7.603], [4.799, 6.66, 11.762], [8.938, 7.068, 8.26], [7.246, 3.088, 5.91], [4.482, 1.883, 6.014], [7.182, 4.684, 6.192], [7.759, 3.014, 11.498], [4.904, 0.135, 9.183], [0.291, 10.341, 7.673], [3.583, 8.041, 5.557], [9.866, 8.601, 5.967], [5.073, 6.066, 6.121], [10.054, 2.414, 5.611], [9.894, 4.447, 11.371], [1.681, 5.175, 12.15], [4.545, 1.754, 9.173], [3.186, 2.193, 9.848], [5.875, 2.416, 5.33], [7.478, 7.368, 6.159], [3.532, 6.531, 6.161], [8.811, 2.454, 8.241], [4.894, 7.906, 12.861], [6.568, 6.095, 6.696], [8.716, 3.764, 9.13], [2.709, 9.836, 10.312], [5.013, 1.458, 14.131], [2.935, 6.519, 7.682], [2.415, 7.358, 10.856], [10.207, 0.818, 5.273], [3.209, 9.513, 6.145], [3.61, 5.343, 9.706], [10.129, 8.566, 11.352], [8.775, 8.928, 12.204], [5.047, 10.354, 14.386], [9.026, 1.151, 9.173], [2.65, 5.409, 5.347], [6.499, 6.269, 8.317], [5.845, 2.32, 10.027], [4.184, 0.282, 5.769], [2.167, 3.931, 5.888], [1.017, 5.449, 9.505], [8.343, 9.506, 7.786], [10.048, 2.59, 7.221], [7.675, 6.792, 9.323], [5.792, 1.782, 12.676], [9.527, 10.202, 8.683], [7.773, 5.661, 10.49], [0.786, 3.398, 5.185], [3.884, 6.779, 10.415], [2.401, 8.84, 11.532], [9.997, 9.329, 9.95], [4.513, 8.025, 9.571], [0.558, 5.543, 11.076], [2.064, 4.099, 7.523], [3.83, 9.458, 9.178], [3.548, 8.822, 12.652], [1.741, 9.798, 5.549], [8.485, 4.195, 10.656], [8.673, 8.107, 6.991], [3.147, 9.31, 7.747], [0.932, 9.136, 12.153], [6.214, 8.724, 12.431], [7.328, 9.194, 11.396], [3.262, 2.797, 5.484], [2.335, 5.307, 8.593], [7.367, 8.198, 10.11], [7.248, 0.278, 11.104], [6.662, 1.801, 11.333], [0.691, 6.061, 14.63], [0.245, 10.005, 6.083], [4.691, 2.566, 22.749], [5.835, 2.26, 15.275], [2.458, 9.689, 15.59], [2.249, 2.565, 22.809], [9.543, 1.012, 18.67], [3.398, 4.314, 22.384], [9.899, 7.814, 20.795], [7.133, 9.554, 17.691], [0.81, 6.064, 21.285], [9.939, 9.569, 22.745], [4.956, 7.51, 14.414], [6.04, 6.295, 19.002], [8.363, 8.066, 17.114], [5.799, 9.509, 19.226], [7.963, 0.769, 17.105], [9.939, 2.568, 22.748], [7.497, 2.566, 22.802], [3.397, 0.814, 22.383], [7.178, 0.817, 20.984], [0.637, 9.551, 19.172], [8.644, 4.316, 22.376], [9.72, 4.208, 18.76], [2.249, 9.562, 22.808], [0.812, 2.566, 21.279], [9.901, 0.822, 20.791], [6.868, 2.401, 16.966], [4.351, 9.152, 15.831], [0.62, 3.513, 14.34], [0.737, 7.906, 17.202], [5.408, 0.126, 16.951], [3.398, 7.813, 22.385], [2.705, 4.804, 16.031], [1.617, 10.016, 17.423], [6.06, 6.066, 21.275], [7.174, 4.317, 20.985], [8.645, 7.815, 22.377], [5.817, 7.987, 16.999], [4.432, 0.626, 18.664], [4.651, 0.817, 20.797], [8.343, 6.081, 15.35], [7.498, 6.067, 22.801], [4.691, 9.569, 22.755], [9.772, 7.858, 18.662], [4.649, 7.82, 20.798], [4.51, 7.535, 18.707], [8.648, 0.817, 22.375], [1.926, 0.815, 20.993], [0.813, 9.564, 21.278], [11.042, 6.1, 19.141], [7.182, 6.332, 17.117], [10.914, 2.586, 19.173], [6.06, 2.566, 21.276], [8.354, 2.725, 18.701], [10.743, 4.69, 17.027], [10.61, 0.7, 17.052], [1.924, 4.317, 20.998], [2.251, 6.064, 22.816], [4.694, 6.066, 22.752], [8.596, 9.635, 19.059], [7.499, 9.567, 22.803], [8.601, 5.937, 18.465], [3.758, 5.126, 13.812], [9.896, 4.322, 20.792], [4.647, 4.32, 20.795], [9.939, 6.065, 22.756], [5.677, 5.133, 16.355], [1.926, 7.81, 20.996], [9.711, 4.597, 15.357], [6.06, 9.567, 21.279], [1.759, 6.144, 17.375], [3.158, 6.099, 18.783], [7.176, 7.817, 20.986], [2.735, 1.185, 17.888], [1.102, 8.208, 14.653], [3.411, 7.19, 16.431], [4.087, 4.037, 18.516], [2.935, 1.899, 11.894], [8.279, 3.625, 16.273], [4.498, 4.083, 11.965], [10.264, 6.978, 11.242], [8.646, 7.677, 14.052], [3.488, 9.243, 18.115], [2.336, 2.302, 15.929], [5.597, 2.322, 18.622], [3.5, 2.018, 13.938], [1.847, 4.802, 13.995], [4.241, 5.762, 15.454]]}, "run_times": ["melt and quench of 2 cells with the learned potential PET-MAD, 64 runs (159 atoms): 2,038 to 5,096 s each on 4 vCPUs (AMD EPYC, Intel Xeon).", "r²SCAN relaxation, 122 runs (159 atoms): 91 to 1,051 s each on 16 vCPUs (AMD EPYC, Intel Xeon).", "HSE06 single point, 4 runs (159 atoms): 439 to 852 s each on 16 vCPUs (AMD EPYC, Intel Xeon)."]}